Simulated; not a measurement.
{"formula": "Sn3Te2I2", "space_group": "C2/m", "property": "spin–orbit splittings at the band edges", "method": {"name": "r²SCAN with spin–orbit coupling", "program": "dft", "known_error": "In our tests on 11 semiconductors with no atom heavier than tellurium, r²SCAN's split-off energies were typically 5% under the measured ones (in Carrier and Wei, arXiv:cond-mat/0403409), while its gaps are usually too narrow, and its spin splittings have had only one test against measurement (Sakano et al., arXiv:1205.3005)."}, "notes": ["The bands, and so the gap, were made self-consistent with spin–orbit coupling, with no atom moved.", "The crystal has an inversion, which with time reversal keeps every level twofold, so no band's spins are split.", "Coordinates of k are in the reciprocal axes of the conventional cell.", "The remaining notes are on the crystal's structure and ground state.", "Without spin–orbit coupling, a narrow gap in r²SCAN+rVV10 of a compound of Sb, Te, Hg or Tl can be too wide as well as too narrow.", "With spin–orbit coupling a gap in r²SCAN+rVV10 is usually too narrow, so it needn't be nearer the real one than the gap without."], "structure": {"cell": {"a": 14.825, "b": 4.482, "c": 7.79, "beta": 98.56}, "sites": [["Sn", "2a", 0, 0, 0], ["Sn", "4i", 0.2561, 0, 0.7747], ["Te", "4i", 0.3728, 0, 0.1226], ["I", "4i", 0.1137, 0, 0.3736]], "relaxed_in": "r²SCAN+rVV10", "starting_structure": "a calculated one from the Alexandria database"}, "values": {"r²SCAN_gap_without_the_coupling_eV": 0.8, "r²SCAN_gap_with_the_coupling_eV": 0.61, "valence_top_at": "near k = (0.92, 0, 0.13)", "conduction_bottom_at": "near k = (0.96, 0, 0.08)", "valence_spin_splitting_meV": 0, "valence_spin_splitting_coefficient_α_eV_Å": 0, "conduction_spin_splitting_meV": 0, "conduction_spin_splitting_coefficient_α_eV_Å": 0}, "ground_state": {"method": "r²SCAN+rVV10", "program": "dft", "energy_above_hull_meV_per_atom": 26, "magnetic_order": "none"}, "notes_on_the_results": {"notes": ["Without the coupling, neither edge is a threefold level that lies clear of the other bands, so no split-off energy is given."]}, "run_times": {"this_property": ["r²SCAN single point, 2 runs (7 atoms): 9 s (36 k-points) and 21 s (160 k-points) on 4 vCPUs (Intel Xeon).", "r²SCAN single point with band energies (7 atoms, 96 k-points, bands at 141 k-points): 11 s on 16 vCPUs (Intel Xeon).", "r²SCAN single point with band energies, 4 runs (7 atoms, 96 k-points): from 13 s (bands at 11 k-points) to 24 s (bands at 43 k-points) on 4 vCPUs (Intel Xeon), summing to 80 s.", "r²SCAN+SOC single point with band energies (7 atoms, 72 k-points, with a search for the band edges over many further k-points): 15 s on 16 vCPUs (Intel Xeon).", "Together these used 14 vCPU-minutes."]}}